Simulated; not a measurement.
{"formula": "V3Au", "space_group": "Pm-3n", "property": "magnetic ground state among collinear orders", "method": {"name": "r²SCAN", "program": "dft", "known_error": "On metals of V to Ni other than oxides and halides in our tests, it told rightly whether a magnet has a net moment or is an antiferromagnet in 82 of 96, made strong magnets' net moments 14% too large on average, and gave moments to 13 of 22 that have no magnetic order."}, "notes": ["The moments are spins alone, and a site's is that within a sphere whose radius is about 0.4 of its atom's shortest bond.", "The values with spin–orbit coupling rest on a further run, with no atom moved and the spins started along c. All the others leave it out.", "r²SCAN can give a metal moments that are too large, or that the real one lacks, and can choose the wrong order."], "caution": "Some of these results are doubtful; see the notes after them.", "values": {"magnetic_order": "antiferromagnetic", "kind_of_order_is_decided_in_this_method": true, "net_moment_μB_per_formula_unit": 0.0, "site_moments_μB": {"V": [1.15, -1.15]}, "with_spin_orbit": {"sizes_of_spin_moments_μB": {"V": 1.14}}, "without_it_on_the_same_k_points": {"sizes_of_spin_moments_μB": {"V": 1.15}}, "list_of_orders": [{"order": "the ground state's order (spins opposed in all of the V–V pairs at 2.42 Å, half at 2.97 Å and none at 4.85 Å)", "energy_meV_per_magnetic_atom": -35}, {"order": "spins opposed in all of the V–V pairs at 2.42 Å and 2/3 at 4.85 Å (1.3 μB on only 1/3 of the V)", "energy_meV_per_magnetic_atom": -10.3}, {"order": "spins opposed in 1/3 of the V–V pairs at 2.42 Å, 1/3 at 2.97 Å and none at 4.85 Å (0.5 to 1.1 μB on V)", "energy_meV_per_magnetic_atom": -9.6}, {"order": "spins opposed in all of the V–V pairs at 2.42 Å and none at 4.85 Å (1.3 μB on only 1/3 of the V)", "energy_meV_per_magnetic_atom": -6.4}, {"order": "parallel spins (0.5 μB on V)", "energy_meV_per_magnetic_atom": 0}]}, "structure": {"cell": {"a": 4.884}, "sites": [["V", "6c", 0.25, 0, 0.5], ["Au", "2a", 0, 0, 0]], "relaxed_in": "r²SCAN", "starting_structure": "a calculated one from the Materials Project"}, "ground_state": {"method": "r²SCAN", "program": "dft", "energy_above_hull_meV_per_atom": 0}, "notes_on_the_results": {"notes": ["By their coarse meshes of k-points, the list's energies can be several meV off.", "Spins are opposed in all of the V–V pairs at 2.44 Å and in half at 2.99 Å. The spins form alternating (111) layers, 1.4 Å apart.", "This is the lowest state found from 13 collinear starts. The list's distances and energies, per V, are from rougher runs with fewer k-points, on the structure relaxed from parallel spins. With the two compared states relaxed and with the full k-points, this state lies 40 meV per V below parallel spins. The list leaves out further states, from −6.4 up.", "In its magnetic order, a distortion strains the crystal by up to 0.6%, which is averaged out in the structure that is given."]}}